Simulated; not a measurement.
{"formula": "Fe6RhIr", "space_group": "P4/mmm", "property": "magnetocrystalline anisotropy and orbital moments", "method": {"name": "r²SCAN with spin–orbit coupling, in the projected form, by second variation, summed by tetrahedra, without the spins' canting", "program": "dft", "known_error": "On 20 ferromagnetic metals in our tests, given their measured structures and orders, it had the measured easy direction for 16 and the anisotropy constant within a factor of two for 10, but another order can reverse its sign. r²SCAN has no unique form for spins that can tilt. On 60 random magnets with small cells, in the DFT code but with smearing, older PAW data and coarser k-meshes, the spin–orbit part in its multicollinear form, which we trust less, differed from the projected form's by a median of 21%, and had the other sign for 6."}, "notes": ["These values belong to the calculated collinear order, which may well not be the real one, and another order would have others.", "With so heavy an element, second variation can be a third off a self-consistent result.", "The anisotropy is for 0 K, and includes the dipolar energy. We haven't tested the orbital moments against measurements.", "An element's sites are numbered as they come in the structure.", "The remaining notes are on the crystal's structure and ground state.", "r²SCAN puts the magnetic metals Cr, Fe and Co too low in energy beside many of their compounds, so one that has been made can seem unstable, most of all where that element is among its competing phases.", "The magnetic orders were compared without spin–orbit coupling, which is strong on Rh and Ir, and can change which is lowest.", "r²SCAN can give a metal moments that are too large, or that the real one lacks, and can choose the wrong order."], "values": {"anisotropy_constant_MJ_per_m3": -2.26, "anisotropy_energy_meV_per_magnetic_atom": -0.24, "easy_plane_at_right_angles_to": "c", "direction_is_clear_of_the_k_point_error": true, "field_that_turns_it_out_of_the_plane_T": 2.6, "spin_magnetisation_T": 2.2, "orbital_moments_μB": {"spins along c": {"Fe1": 0.07, "Fe2": 0.064, "Fe3": 0.08, "Rh": 0.062, "Ir": 0.107}, "spins along a": {"Fe1": 0.066, "Fe2": 0.069, "Fe3": 0.081, "Rh": 0.065, "Ir": 0.094}}}, "structure": {"cell": {"a": 4.154, "c": 5.867}, "sites": [["Fe", "1a", 0, 0, 0], ["Fe", "1d", 0.5, 0.5, 0.5], ["Fe", "4i", 0, 0.5, 0.2507], ["Rh", "1b", 0, 0, 0.5], ["Ir", "1c", 0.5, 0.5, 0]], "relaxed_in": "r²SCAN", "starting_structure": "a calculated one from the Open Quantum Materials Database"}, "ground_state": {"method": "r²SCAN", "program": "dft", "energy_above_hull_meV_per_atom": 13, "magnetic_order": "ferromagnetic"}, "notes_on_the_results": {"notes": ["Spin–orbit coupling is added to the collinear state by second variation. In r²SCAN the spin moments within atomic spheres are Fe1 2.86, Fe2 2.83, Fe3 3.10, Rh 1.04, Ir 0.85 μB. The magnetic atoms are taken to be those of Fe1, Fe2 and Fe3.", "The spins lie in the plane at right angles to c. Along c they cost 0.238 meV per magnetic atom more, so K = −2.26 MJ/m³, to within about 0.05 from the k-points and how they are summed.", "In meV per magnetic atom, the energy along a less that along c is made of −0.239 from spin–orbit coupling in second variation with smearing, +0.000 from removing the smearing and +0.000 from the dipolar fields between the atoms (without a sample's shape). Half the change in each element's spin–orbit energy is Fe +0.019, Rh +0.053, Ir −0.335. That splits what two elements cause together equally between them, and would add up to the first part if second order were exact.", "Orbital moments are means over a site's atoms, projected on orthogonalised (Löwdin) atomic orbitals, in second variation, and positive where parallel to the atom's spin.", "As a magnet it has no easy axis, and so no magnetic hardness.", "The dipolar part is summed over the spin density of the run without spin–orbit coupling. It leaves out each atom's field on itself, taking an atom to be all the points that lie nearest to it.", "In its projected form, r²SCAN sees the spin density only along the direction that is being tested, so a tilt of the spins away from that direction has no exchange field. Symmetry lets the spins cant when they lie along some of these directions. The projected form leaves out the energy of that canting, which can exceed the whole anisotropy, and reverse its sign.", "The finest k-mesh has 15,309 points. The directions' energies are summed on it by tetrahedra, which have no smearing but converge more slowly with the k-mesh. The density, the spin and orbital moments and the elements' shares have a Gaussian smearing of 0.1 eV. The PAW data and the cutoff, of 627 eV, are the defaults of the DFT code."]}, "run_times": {"this_property": ["r²SCAN single point (8 atoms, 567 k-points, spin-polarised): 18 s on 4 vCPUs (Intel Xeon).", "NumPy and SciPy, dipolar sum over the spin density: 3 s on 4 vCPUs (Intel Xeon).", "r²SCAN single point with force-theorem magnetic anisotropy, continued from the converged state, 2 runs (8 atoms, 567 k-points, spin-polarised): 3.5 min (4,536-point k-mesh for the non-self-consistent bands) and 8.8 min (15,309-point k-mesh for the non-self-consistent bands) on 4 vCPUs (Intel Xeon).", "Together these used 51 vCPU-minutes."]}}